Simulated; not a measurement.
{"formula": "K2BaPaTe4", "space_group": "P2/m", "property": "band gap", "method": {"name": "HSE06, without phonons or spin–orbit coupling", "program": "dft", "known_error": "We have no test on such magnets, and in our tests on four magnetic dioxides of actinides HSE06 missed the measured gap by 0.3 eV on average."}, "notes": ["Whether the gap is direct is judged in the zone of the magnetic cell, which is twice as large as the crystal's primitive cell and folds its bands.", "Spin–orbit coupling, which is left out, splits a partly filled f shell, and may change this gap markedly.", "The remaining notes are on the crystal's structure and ground state.", "Few compounds of Pa have been made, so a missing competing phase is likelier than usual.", "A partly filled 5f shell has several states in r²SCAN, and a calculation can end in one that is up to 0.1 eV per atom above the lowest, with another gap and another ranking of the magnetic orders.", "r²SCAN+rVV10 can choose the wrong magnetic order, or give one to a crystal that really has none."], "caution": "The crystal's structure or ground state is in some doubt; see the notes after the results.", "structure": {"cell": {"a": 8.351, "b": 4.716, "c": 8.477, "beta": 108.39}, "sites": [["K", "1a", 0, 0, 0], ["K", "1e", 0.5, 0.5, 0], ["Ba", "1f", 0, 0.5, 0.5], ["Pa", "1g", 0.5, 0, 0.5], ["Te", "2m", 0.2738, 0, 0.7242], ["Te", "2n", 0.2857, 0.5, 0.2845]], "relaxed_in": "r²SCAN+rVV10", "starting_structure": "a calculated one from the Alexandria database"}, "values": {"band_gap_eV": 2.03, "gap_type": "direct", "least_direct_gap_eV": 2.03, "band_gap_with_spin_orbit_eV": null}, "ground_state": {"method": "r²SCAN+rVV10", "program": "dft", "energy_above_hull_meV_per_atom": 29, "band_gap_eV": 0.8, "band_gap_with_spin_orbit_eV": 0.57, "magnetic_order": "antiferromagnetic"}, "notes_on_the_results": {"notes": ["HSE06 with spin–orbit coupling isn't set up here for magnets. The change that the coupling makes in r²SCAN+rVV10 would leave a gap of 1.80 eV, but what it does to this partly filled shell there needn't hold in HSE06.", "The remaining notes are on the crystal's structure and ground state.", "The ground state's moments on protactinium are the spins alone, without the orbital moments that spin–orbit coupling brings. The real moments on protactinium, and their order, may be quite different, or they may vanish."]}, "run_times": {"this_property": ["HSE06 single point with band energies, 2 runs (16 atoms, 18 k-points, bands at 9 k-points, spin-polarised): 14 to 16 min each on 32 vCPUs (Intel Xeon).", "PBEsol+U single point, 2 runs (16 atoms, 6 k-points, spin-polarised): 52 s to 1.9 min each on 4 vCPUs (Intel Xeon).", "PBEsol+U single point (16 atoms, 6 k-points, spin-polarised): 1.8 min on 16 vCPUs (Intel Xeon).", "PBEsol+U search for the lowest filling of the orbitals (16 atoms, 6 k-points, spin-polarised, light settings): 9.6 min on 4 vCPUs (Intel Xeon).", "Together these used 17 vCPU-hours."]}}